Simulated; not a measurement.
{"formula": "C2H7O8PSr", "space_group": "P2_1/c", "property": "effective masses", "method": {"name": "r²SCAN+rVV10 without spin–orbit coupling or phonons, as the bare bands' conductivity masses, averaged over each edge's carriers at 300 K", "program": "The DFT code and BoltzTraP2 26.3.1"}, "notes": ["A carrier's mass is the harmonic mean over directions.", "The distance to the next band is the least at one k-point, among the states within 0.1 eV of the edge.", "Values are capped at 50 mₑ. A heavier mass is only rough, and the interpolation's noise can make it far too light.", "Coordinates of k are in the reciprocal axes of the conventional cell.", "The remaining notes are on the crystal's structure and ground state.", "The gap in r²SCAN+rVV10 is typically 20 to 30% too narrow, by our tests."], "caution": "Some of these results are doubtful; see the notes after them.", "values": {"electron_mass_mₑ": 8.8, "electron_masses_by_direction_mₑ": {"along a": 3.9, "along b": 15, "normal to the ab plane": "over 50"}, "electron_density_of_states_mass_mₑ": 9.6, "effective_density_of_conduction_states_at_300_K_per_cm3": 7.5e+20, "conduction_bottom_at": "near k = (0.5, 0.33, 0)", "distance_to_the_next_conduction_band_eV": 0.0, "hole_mass_mₑ": 7.1, "hole_masses_by_direction_mₑ": {"at 14° from the normal to the ab plane": 3.2, "at 14° from a": 12, "along b": 37}, "hole_density_of_states_mass_mₑ": 7.6, "effective_density_of_valence_states_at_300_K_per_cm3": 5.2e+20, "valence_top_at": "Γ", "distance_to_the_next_valence_band_eV": 0.0}, "structure": {"cell": {"a": 6.107, "b": 11.149, "c": 11.873, "beta": 118.81}, "sites": [["Sr", "4e", 0.1445, 0.0819, 0.1915], ["H", "4e", 0.0521, 0.6468, 0.7851], ["H", "4e", 0.2269, 0.5735, 0.1702], ["H", "4e", 0.2411, 0.1292, 0.5085], ["H", "4e", 0.3238, 0.6381, 0.2968], ["H", "4e", 0.3443, 0.6301, 0.5942], ["H", "4e", 0.4327, 0.0436, 0.812], ["H", "4e", 0.4831, 0.1888, 0.7176], ["C", "4e", 0.2013, 0.195, 0.9288], ["C", "4e", 0.3547, 0.211, 0.5295], ["P", "4e", 0.359, 0.6732, 0.98], ["O", "4e", 0.1484, 0.0981, 0.9629], ["O", "4e", 0.1395, 0.2235, 0.8138], ["O", "4e", 0.2113, 0.5721, 0.2486], ["O", "4e", 0.1946, 0.5959, 0.8559], ["O", "4e", 0.2224, 0.7093, 0.4652], ["O", "4e", 0.4205, 0.2435, 0.1532], ["O", "4e", 0.4189, 0.5869, 0.6782], ["O", "4e", 0.4284, 0.6003, 0.0988]], "relaxed_in": "r²SCAN+rVV10", "starting_structure": "a measured one from the Crystallography Open Database"}, "ground_state": {"method": "r²SCAN+rVV10", "program": "dft", "energy_above_hull_meV_per_atom": 91, "magnetic_order": "none"}, "notes_on_the_results": {"notes": ["Electrons, whose edge lies at a point near k = (0.5, 0.33, 0): 3.94 mₑ along a, 14.8 along b and 52 normal to the ab plane, with a harmonic mean of 8.81. Their density-of-states mass, with all bands and valleys, is 9.65 mₑ. At the edge's own wavevector, the next band lies 0.03 eV higher. Among the states within 0.1 eV of the edge, that vertical distance falls to zero."], "on_the_method": {"known_error": "We have no test on bands as narrow as its electrons' and holes', whose masses depend strongly on the functional, and whose real carriers often hop as small polarons."}}, "run_times": {"this_property": ["r²SCAN+rVV10 single point with band energies, 6 runs (76 atoms, 16 k-points): from 16 s (bands at 1 k-point) to 86 s (bands at 320 k-points) on 16 vCPUs (AMD EPYC), summing to 5.0 min.", "BoltzTraP2, band interpolation and Boltzmann transport (76 atoms, 13 bands, 256 irreducible k-points): 3 s on 4 vCPUs (AMD EPYC).", "Together these used 80 vCPU-minutes."]}}